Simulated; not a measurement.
{"formula": "Mn3O4", "space_group": "I4_1/amd", "property": "the optical frequencies, with the atoms that move in each", "method": {"name": "lattice dynamics at Γ, starting from the crystal as relaxed in HSEsol", "program": "our DFT code", "run_in": "HSEsol", "as_run": ["Our DFT code calculated the vibrations at Γ by perturbation theory in HSEsol, for the relaxed crystal, in its magnetic order and averaged over that order's domains. The force constants come from a coarser k-mesh than usual, on which soft polar vibrations come out too soft."], "in_general": "The harmonic frequencies at the zone centre of the primitive cell are calculated in the ground state's own method and magnetic order, for a metal or an insulator. They leave out the longitudinal shift, anharmonicity and the rest of the zone, so they can't show that a crystal is stable. Against 15 or more crystals' measurements, r²SCAN's and HSE06's highest frequency was typically 2 or 3% off, more if soft. Our DFT code gives the force constants, or VASP the forces on displaced atoms, from which our own scripts take them. The scripts impose the crystal's symmetry and the acoustic sum rule, and find the modes."}, "notes": ["Our DFT code calculated the vibrations at Γ by perturbation theory in HSEsol, for the relaxed crystal, in its magnetic order and averaged over that order's domains. The force constants come from a coarser k-mesh than usual, on which soft polar vibrations come out too soft."], "values": {"lowest_optical_vibration_at_Γ_in_cm⁻¹": 127, "highest_vibration_at_Γ_without_the_longitudinal_shift_in_cm⁻¹": 686}, "structure": {"origin_choice": 2, "cell": {"a": 5.702, "c": 9.383}, "sites": [["Mn", "4a", 0, 0.75, 0.125], ["Mn", "8d", 0, 0, 0.5], ["O", "16h", 0, 0.0285, 0.2579]], "relaxed_in": "HSEsol", "starting_structure": "a measured one from the Crystallography Open Database"}, "notes_on_the_results": {"notes": ["Optical vibrations at Γ in cm⁻¹, each with the element that has the largest share of its kinetic energy: 127 (×2, 81% Mn), 169 (×2, 93% Mn), 174 (×2, 86% Mn), 184 (80% Mn), 191 (96% Mn), 199 (95% Mn), 229 (80% Mn), 243 (×2, 51% Mn), 285 (89% Mn), 292 (72% O), 302 (×2, 91% O), 330 (100% O), 378 (82% O), 383 (×2, 60% O), 390 (100% O), 393 (52% O), 405 (85% Mn), 407 (100% O), 479 (55% O), 483 (80% O), 500 (×2, 94% O), 504 (×2, 67% O), 533 (89% O), 600 (×2, 100% O), 610 (81% O), 624 (×2, 71% O), 649 (98% O), 657 (89% O), 686 (100% O). In a polar crystal these are the transverse frequencies.", "Each element's frequency in cm⁻¹, if one of its atoms moved in every primitive cell, all in step, with the other atoms held, as a root mean square over sites and directions: Mn 292 and O 473. The root mean square of all the frequencies at Γ, with the three acoustic ones as zero, is 406 cm⁻¹."]}, "run_times": {"this_calculation": ["Our DFT code, HSEsol DFPT Γ-point phonons with their ground state (14 atoms, 3×3×3 k-mesh, spin-polarised): 81 min on 16 vCPUs (Intel Xeon)."]}}